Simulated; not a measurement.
{"formula": "Sr3ScP3", "space_group": "P2_1/c", "property": "point defect", "of": {"defect": "interstitial Sc"}, "method": {"name": "r²SCAN+rVV10 supercell at one k-point, searched from several starting structures in PBEsol, corrected for its size, and set against HSE06's band edges", "program": "VASP 6.6.1, with our DFT code for the band edges and the permittivity, and pydefect 0.10.1 for the correction"}, "notes": ["Charges from +3 to +1 were calculated, in a supercell of 56 atoms whose images lie 11.6 Å apart. There, at one mean-value k-point, away from Γ, VASP relaxed seven defect structures with PBEsol, and then, with r²SCAN+rVV10, the best at each charge that the defect held. A relaxation stops, often at its first step in the second functional, once it is predicted to gain under 4 meV more in the first or 8 meV in the second, and that gain is counted. One that runs out of steps may have up to 50 meV left. The size correction (after Kumagai and Oba) uses a static permittivity of 13.9 to 14.9 by axis.", "Where Sc has a partly filled d or f shell, its levels are less sure, since r²SCAN misplaces such a shell.", "Each charge's spin was chosen at a k-point that splits degenerate levels, and in PBEsol unless another came close there, so a higher one may be the true one. Only its likeliest places were calculated, so a lower one may have been missed. Only the nearest neighbours are listed, so longer bonds may be left out.", "The remaining notes are on the crystal's structure and ground state.", "The gap in r²SCAN+rVV10 is typically 20 to 30% too narrow, by our tests."], "caution": "Some of these results are doubtful; see the notes after them.", "structure": {"cell": {"a": 8.717, "b": 7.664, "c": 12.157, "beta": 96.72}, "sites": [["Sr", "4e", 0.0901, 0.1666, 0.1269], ["Sr", "4e", 0.3125, 0.7356, 0.79], ["Sr", "4e", 0.4008, 0.2336, 0.9201], ["Sc", "4e", 0.1716, 0.5882, 0.0486], ["P", "4e", 0.0842, 0.0584, 0.3644], ["P", "4e", 0.2584, 0.6068, 0.5131], ["P", "4e", 0.3805, 0.0766, 0.6636]], "relaxed_in": "r²SCAN+rVV10", "starting_structure": "a calculated one from the Alexandria database"}, "values": {"host_band_gap_eV": 2.35, "stable_charges": [3, 2, 1, 0], "further_charges_may_be_stable": true, "transition_levels": [{"charges": "+3/+2", "above_valence_band_eV": 1.27, "below_conduction_band_eV": 1.08}, {"charges": "+2/+1", "above_valence_band_eV": 1.81, "below_conduction_band_eV": 0.54}, {"charges": "+1/0", "above_valence_band_eV": null, "below_conduction_band_eV": null}], "formation_energy_with_fermi_level_at_valence_band_top_eV": {"+3": -3.34, "+2": -2.07, "+1": -0.26, "0": null}, "formation_energy_with_fermi_level_in_mid_gap_eV": 0.18, "growth_for_these_energies": {"favours_the_defect": "most", "chemical_potentials_from_elements_at_0_K_eV": {"Sc": -0.85}, "in_equilibrium_with": ["the phases into which the crystal would decompose, in its place", "solid ScP from the Materials Project", "solid Sr₃P₂ from the Materials Project", "solid Sr₅P₃ (structure by analogy)"]}, "opposite_growth": {"chemical_potentials_from_elements_at_0_K_eV": {"Sc": -1.73}, "in_equilibrium_with": ["the phases into which the crystal would decompose, in its place", "solid ScP from the Materials Project", "solid Sr₃P₂ from the Materials Project", "solid Sr₅P₄ (structure by analogy)"], "adds_to_formation_energy_eV": 0.88}, "unpaired_electrons": {"+3": 0, "+2": 1, "+1": 0}, "capture_of_a_carrier": {"charge_before": 2, "captures": "hole", "zero_phonon_line_eV": 1.27, "relaxation_energy_eV": 0.22, "mean_phonon_energy_meV": 35, "huang_rhys_factor": 6.5, "classical_barrier_to_nonradiative_capture_eV": 1.23, "emission_peak_if_radiative_eV": 1.05, "emission_width_at_300_K_eV": 0.27}}, "ground_state": {"method": "r²SCAN+rVV10", "program": "our DFT code", "energy_above_hull_meV_per_atom": 33, "magnetic_order": "none"}, "notes_on_the_results": {"notes": ["Aligned by the mean electrostatic potential, HSE06's valence-band top lies 0.25 eV below r²SCAN+rVV10's, and its conduction-band bottom 0.22 eV above r²SCAN+rVV10's, whose gap is 1.89 eV with the supercell's settings. Unless it is said below, a deep level stays put while those edges move, so its depth changes by that edge's shift.", "The level (+1/0) isn't settled: at a charge of 0, its electron might trap itself in so polar a crystal, and no distortion that would trap it was calculated. It isn't known whether the defect can turn negative.", "At a charge of +3, it has 4 P at 2.56 to 2.63 Å. At a charge of +2, with one unpaired electron and 76% of the atoms' spin on three Sc, it has 4 P at 2.57 to 2.64 Å. At a charge of +1, it has 4 P at 2.57 to 2.66 Å.", "These energies put the crystal 13 meV per atom above its competing phases of other formulas, which is within the functional's error, so it is taken as level with them, which narrows the chemical potentials' range or fixes them. From its element at 0 K, whatever else that would form, it costs 0.85 eV less.", "At a charge of +2 the defect can capture a hole from the valence-band top, which frees 1.27 eV. The atoms then move, by 1.7 amu^½ Å in mass-weighted distance, and give 0.22 eV to phonons, so the emission peaks at 1.05 eV. Of that relaxation, 0.11 eV is the correction for the cell's size, mostly for the ions' polarisation beyond it. The motion and its forces are only those within the cell. By the forces that set off that motion, the phonons' mean energy is 35 meV, and so the Huang–Rhys factor is 6.5. That makes the band 0.21 eV wide at half its height in the cold, and 0.27 eV at 300 K. The two states' parabolas cross 1.2 eV up, which is the classical barrier to capture without light. Any error in HSE06's gap passes into these energies. Stiff modes rule the phonons' mean energy, so the Huang–Rhys factor is a lower bound. In our tests in GaN, this method's emission peaks were 0.15 to 0.9 eV too low.", "These further numbers aren't settled. With a calculated band mass of 1.8 free-electron masses, a hydrogen-like model would bind the electron at a charge of 0 by roughly 0.12 eV.", "These numbers aren't settled, and are only for information. With the Fermi level at the valence-band top, the formation energy came out at 1.97 eV or less at a charge of 0. A bound isn't a run's energy, but that of the next charge with a weakly bound carrier added.", "With the Fermi level less than 1.11 eV above the valence-band top its energy is below zero, so it would form until it had pushed the Fermi level back.", "The remaining notes are on the crystal's structure and ground state.", "The crystal lies 33 meV per atom above another structure of this formula, one built by analogy with a form of Sr₃InP₃, in space group Pnma."], "on_the_method": {"known_error": "This sort of defect wasn't checked systematically, but donors' levels deeper than 0.1 eV were 0.4 eV from measured ones on average, and anion vacancies' 0.6 eV; formation energies were 0.5 eV off for Schottky and Frenkel pairs, nearly all in halides, and a like calculation of neutral oxygen vacancies was 0.8 eV off."}}, "run_times": {"this_property": ["Our DFT code, r²SCAN single point (28 atoms, 18 k-points): 25 s on 4 vCPUs (Intel Xeon).", "Our DFT code, r²SCAN single point (28 atoms, 48 k-points): 15 s on 16 vCPUs (AMD EPYC).", "Our DFT code, r²SCAN single point with band energies, 4 runs (28 atoms): from 14 s (18 k-points, bands at 24 k-points) to 28 s (18 k-points, bands at 58 k-points) on 16 vCPUs, summing to 77 s.", "Our DFT code, HSE06 single point with band energies (28 atoms, 12 k-points, bands at 3 k-points): 4.4 min on 32 vCPUs (Intel Xeon).", "Our DFT code, r²SCAN DFPT Γ-point phonons, permittivity and Born charges with their ground state (28 atoms, 18 k-points, further k-points of its own for the field's response): 5.0 min on 16 vCPUs (Intel Xeon).", "pydefect, finite-size charge corrections, 12 runs: 1 to 3 s each on 4 vCPUs (AMD EPYC), summing to 28 s.", "Its runs, timed or not, include those on the perfect crystal, and any on an element, but not those behind its hull of competing phases."]}}